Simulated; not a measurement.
{"formula": "Ba4Ta3VO12", "space_group": "Im-3m", "property": "magnetic moments under pressure", "method": {"name": "r²SCAN+U (U = 1 eV on V), from cells of slightly less and more volume with the shape and atoms relaxed, at 0 K", "program": "dft", "known_error": "In our tests of r²SCAN on three strongly magnetic metals, the net moment's fall with pressure was within 12% of the measured one in two of them, but three times too small in YFe₂, and in 29 crystals whose d ln m/d ln V was 1 or more, another meta-GGA found no magnetic order in half, and typically differed by a factor of two in the rest."}, "notes": ["The values leave out spin–orbit coupling.", "The remaining notes are on the crystal's structure and ground state.", "r²SCAN+U can choose the wrong magnetic order, or give one to a crystal that really has none."], "caution": "The crystal's structure or ground state is in some doubt; see the notes after the results.", "values": {"log_moment_slope_with_log_volume": 1.18, "hydrostatic_bulk_modulus_GPa": 163}, "structure": {"cell": {"a": 8.18}, "sites": [["Ba", "8c", 0.25, 0.25, 0.25], ["Ta", "6b", 0, 0.5, 0.5], ["V", "2a", 0, 0, 0], ["O", "12d", 0.25, 0, 0.5], ["O", "12e", 0.2597, 0, 0]], "relaxed_in": "r²SCAN+U (U = 1 eV on V)", "starting_structure": "a calculated one from the Alexandria database"}, "ground_state": {"method": "r²SCAN+U", "program": "dft", "energy_above_hull_meV_per_atom": 29, "magnetic_order": "ferromagnetic"}, "notes_on_the_results": {"notes": ["With 2% less and more volume (steps of 0.02 in ln V), and the shape and atoms relaxed, in the same magnetic order, the pressure changes by +3.41 and −3.10 GPa, which is a bulk modulus of 163 GPa.", "The integral of the spin density's size, which is 0.17 μB per atom, changes by −2.42% when squeezed and by +2.30% when stretched, so d ln m/d ln V is 1.18. The net moment doesn't change.", "The remaining notes are on the crystal's structure and ground state.", "The V ions lie on a symmetry axis and, by a rough count from the net moment, may have their d level partly filled. Uniform strains that split it led to no clearly lower state, but no run started from a Jahn–Teller distortion that alternates from ion to ion. So r²SCAN+U could have missed a gap that needs such a distortion, or an order of the orbitals or charges.", "The ground state's Fermi level lies about 0.6 eV above a gap of about 0.4 eV, with 1 electron between them for every 20 atoms.", "The crystal comes out as a metal with its U, which suits insulators: a U favours moments, and an order of charges or orbitals that would open a gap can be missed."]}, "run_times": {"this_property": ["r²SCAN+U relaxation in a fixed cell, 3 runs (20 atoms, 7×7×7 k-mesh, spin-polarised): from 17 s (2 steps) to 25 s (3 steps) on 16 vCPUs (AMD EPYC), summing to 65 s."]}}